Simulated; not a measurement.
{"formula": "KMgScTe3", "space_group": "P2_1/m", "property": "orbital make-up of the electronic states", "method": {"name": "r²SCAN+rVV10, with Löwdin's projections of the states", "program": "our DFT code", "known_error": "In our tests on 61 crystals, our DFT code and VASP agreed within 0.05 eV on a centre and 1 point on a share nine times in ten, but another choice of orbitals often changes a share by 10 to 60% of itself, and typically moves a centre by 0.1 eV, or by 0.3 for an early metal's d and 0.7 for a metal's p."}, "notes": ["Our DFT code projects the states on free atoms' orbitals, made orthogonal by Löwdin's method, and our own script averages over energy, so counts and shares are approximate.", "A shell's centre is the mean energy of the middle 80% of its filled states, over all its element's atoms, and its marks are the means around their 10% and 90% points. Its count includes its share of the bonds, so a formally empty shell has one too.", "Energies are from the valence-band top, and states are counted down to −17 eV. A shell may have gaps between its marks, so its centre is a mean and needn't be a level. Weight in a distant band can pull a mark far out, and the centre too.", "The shares of the highest filled and the lowest empty state are means over any states that are degenerate with them. Those within 0.3 eV can differ, since a flatter band nearby can outweigh that state.", "The rest of the states lies in shells that aren't named, such as most elements' outer s, or in no orbital, as between the atoms. Most metals' empty p shells aren't projected on, so their neighbours' counts and shares take in part of that weight.", "The d shell of Sc is wide enough to take in part of the neighbours' states, so its weight in the filled states can be too high.", "These states are calculated without spin–orbit coupling, which would split Te 5p.", "The remaining notes are on the crystal's structure and ground state.", "The gap in r²SCAN+rVV10 is typically 20 to 30% too narrow, by our tests.", "With spin–orbit coupling a gap in r²SCAN+rVV10 is usually too narrow, so it needn't be nearer the real one than the gap without."], "values": {"filled_shells": {"K 3p": {"electrons_per_atom": 6.0, "centre_eV": -14.03, "lower_mark_eV": -14.1, "upper_mark_eV": -14.0}, "Sc 3d": {"electrons_per_atom": 1.6, "centre_eV": -1.88, "lower_mark_eV": null, "upper_mark_eV": -1.0}, "Te 5s": {"electrons_per_atom": 1.8, "centre_eV": -10.42, "lower_mark_eV": -11.0, "upper_mark_eV": -9.1}, "Te 5p": {"electrons_per_atom": 5.0, "centre_eV": -1.95, "lower_mark_eV": -3.5, "upper_mark_eV": -0.8}}, "shares_within_0.3_eV_of_the_valence_band_top_percent": {"Te 5p": 93, "Sc 3d": 4, "the rest": 3}, "shares_within_0.3_eV_of_the_conduction_band_bottom_percent": {"Sc 3d": 83, "Te 5p": 7, "Te 5s": 1, "the rest": 9}, "shares_of_the_highest_filled_state_percent": {"Te 5p": 96, "Sc 3d": 2, "the rest": 2}, "shares_of_the_lowest_empty_state_percent": {"Sc 3d": 80, "Te 5p": 4, "Te 5s": 1, "the rest": 15}}, "structure": {"cell": {"a": 9.206, "b": 4.347, "c": 10.407, "beta": 107.96}, "sites": [["K", "2e", 0.2133, 0.25, 0.243], ["Mg", "2e", 0.0858, 0.25, 0.612], ["Sc", "2e", 0.6685, 0.25, 0.131], ["Te", "2e", 0.1137, 0.25, 0.8784], ["Te", "2e", 0.5359, 0.25, 0.8433], ["Te", "2e", 0.7693, 0.25, 0.4586]], "relaxed_in": "r²SCAN+rVV10", "starting_structure": "a calculated one from the Alexandria database"}, "ground_state": {"method": "r²SCAN+rVV10", "program": "our DFT code", "energy_above_hull_meV_per_atom": 39, "magnetic_order": "none"}, "notes_on_the_results": {"notes": ["Part of Sc 3d lies far down, among the s bands, which pull its lower mark down to −6.3 eV, so that isn't given as a value.", "The highest energy at which K 3p holds most of the states is −13.96 eV, and the next band begins 2.60 eV above that."]}, "run_times": {"this_property": ["Our DFT code, r²SCAN+rVV10 single point with density of states (12 atoms, 54 k-points, 546-point k-mesh for the density of states): 62 s on 16 vCPUs (Intel Xeon)."]}}